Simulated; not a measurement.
{"formula": "Pt3AuB", "space_group": "C2/m", "property": "orbital make-up of the electronic states", "method": {"name": "r²SCAN, with Löwdin's projections of the states", "program": "our DFT code", "known_error": "In our tests on 61 crystals, our DFT code and VASP agreed within 0.05 eV on a centre and 1 point on a share nine times in ten, but another choice of orbitals often changes a share by 10 to 60% of itself, and typically moves a centre by 0.1 eV, or by 0.3 for an early metal's d and 0.7 for a metal's p."}, "notes": ["Our DFT code projects the states on free atoms' orbitals, made orthogonal by Löwdin's method, and our own script averages over energy, so counts and shares are approximate.", "A shell's centre is the mean energy of the middle 80% of its filled states, over all its element's atoms, and its marks are the means around their 10% and 90% points. Its count includes its share of the bonds, so a formally empty shell has one too.", "Energies are from the Fermi level, and states are counted down to −12 eV, or −17 for B 2p. A shell may have gaps between its marks, so its centre is a mean and needn't be a level. Weight in a distant band can pull a mark far out, and the centre too.", "Densities of states are of both spins, and are converged to about 5%, except beside narrow peaks and in dips. Those at the Fermi level are averaged over about 0.1 eV, so beside a steep edge they take in its tail.", "The rest of the states lies in shells that aren't named, such as most elements' outer s, or in no orbital, as between the atoms. Most metals' empty p shells aren't projected on, so their neighbours' counts and shares take in part of that weight.", "These states are calculated without spin–orbit coupling, which would split Au 5d and Pt 5d."], "structure": {"cell": {"a": 5.595, "b": 9.791, "c": 5.509, "beta": 104.45}, "sites": [["Pt", "4i", 0.0617, 0, 0.2673], ["Pt", "8j", 0.1845, 0.2499, 0.7337], ["Au", "4i", 0.4361, 0, 0.736], ["B", "4g", 0, 0.1645, 0]], "relaxed_in": "r²SCAN", "starting_structure": "a calculated one from the Alexandria database"}, "values": {"filled_shells": {"Pt 5d": {"electrons_per_atom": 8.9, "centre_eV": -3.56, "lower_mark_eV": -6.4, "upper_mark_eV": -1.1}, "Au 5d": {"electrons_per_atom": 9.7, "centre_eV": -3.95, "lower_mark_eV": -5.9, "upper_mark_eV": -1.6}, "B 2p": {"electrons_per_atom": 2.4, "centre_eV": -5.59, "lower_mark_eV": -7.7, "upper_mark_eV": -1.9}}, "states_at_the_fermi_level_per_eV_per_atom": 0.31, "mean_states_per_eV_per_atom_in_ranges_from_the_fermi_level": {"−1.5 to 0 eV": 0.78, "−0.3 to 0 eV": 0.37, "0 to 0.3 eV": 0.29, "0 to 1.5 eV": 0.29}, "shares_at_the_fermi_level_percent": {"Pt 5d": 60, "B 2p": 10, "Au 5d": 8, "the rest": 22}, "states_at_the_fermi_level_per_eV_per_atom_of_its_element": {"Pt 5d": 0.31, "Au 5d": 0.12, "B 2p": 0.15}}, "ground_state": {"method": "r²SCAN", "program": "our DFT code", "energy_above_hull_meV_per_atom": 0, "magnetic_order": "none"}, "notes_on_the_results": {"notes": ["Within 1.5 eV of the Fermi level the density of states, per eV and atom and averaged over about 0.1 eV, is highest (1.24) at −1.10 eV. Within 1.5 eV of the Fermi level it is lowest (0.26) at +1.20 eV."]}, "run_times": {"this_property": ["Our DFT code, r²SCAN single point with density of states (10 atoms, 448 k-points, 2,352-point k-mesh for the density of states): 64 s on 16 vCPUs (Intel Xeon)."]}}